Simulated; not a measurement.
{"formula": "CuInS2", "space_group": "R3m", "property": "band gap", "method": {"name": "HSE06, without phonons or spin–orbit coupling, but for the values that name the coupling", "program": "dft", "known_error": "In our tests HSE06 closed several narrow gaps, of up to 0.3 eV, and an optical one of 0.75 eV. A zero can also be false where the real crystal has a lower symmetry."}, "notes": ["The calculation keeps the crystal's symmetry, so it could miss a gap that needs orbitals or charges to order, or atoms to pair.", "The change that spin–orbit coupling makes to the gap is from HSE06 made self-consistent with it.", "The remaining notes are on the crystal's structure and ground state.", "r²SCAN puts Cu's and Ag's filled d levels too high, so such a compound's gap is typically 0.6 to 1.1 eV too narrow, and can close."], "values": {"band_gap_eV": 0.0, "band_gap_with_spin_orbit_eV": 0.0}, "measured": ["Measured on CuInS2 (tetragonal, I-42d): band gap 1.5 eV (direct).", "Measured on CuInS2 (chalcopyrite, I-42d): band gap 1.5 eV.", "Measured on CuInS2 (chalcopyrite): band gap 1.5 eV (direct, rounded value)."], "structure": {"cell": {"a": 3.919, "c": 19.175}, "sites": [["Cu", "3a", 0, 0, 0], ["In", "3a", 0, 0, 0.4809], ["S", "3a", 0, 0, 0.3557], ["S", "3a", 0, 0, 0.8745]], "relaxed_in": "r²SCAN", "starting_structure": "a calculated one from the Alexandria database"}, "ground_state": {"method": "r²SCAN", "program": "dft", "energy_above_hull_meV_per_atom": 73, "band_gap_eV": 0.0, "magnetic_order": "none"}, "notes_on_the_results": {"notes": ["The bands touch, cross or nearly do, so any gap is under 0.05 eV.", "The band edges aren't followed once the gap has closed, so how far the bands overlap or have crossed is unknown.", "With the coupling, the bands touch or nearly do, so any gap is under 0.05 eV.", "The remaining notes are on the crystal's structure and ground state.", "The crystal lies 73 meV per atom above another structure of this formula, a measured one (COD 9009929) in space group I-42d."]}, "run_times": {"this_property": ["HSE06 single point with band energies (4 atoms, 196 k-points, bands at 3 k-points): 43 s on 16 vCPUs (AMD EPYC).", "HSE06 single point (4 atoms, 196 k-points): 21 s on 16 vCPUs (AMD EPYC).", "r²SCAN+SOC single point with band energies (4 atoms, 338 k-points, with a search for the band edges over many further k-points): 11 s on 16 vCPUs (AMD EPYC).", "HSE06+SOC single point with band energies, 2 runs (4 atoms, 196 k-points): 2.2 min (bands at 2 k-points) and 2.3 min (bands at 3 k-points) on 16 vCPUs (AMD EPYC).", "Together these used 93 vCPU-minutes."]}}